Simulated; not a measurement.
{"formula": "BiCrTeO6", "space_group": "P-31c", "property": "infrared spectrum", "method": {"name": "r²SCAN+U (U = 1 eV on Cr), from the harmonic vibrations at Γ and the Born charges, with those charges from Berry phases, and with the electronic permittivity in HSE06", "program": "dft", "known_error": "In our tests of r²SCAN on 200 measured infrared and Raman lines of 41 crystals, half of the frequencies were within 1.6% and nine in ten within 7%, soft ones worst, but no intensity was compared with a measurement; none of those tests was on a magnet."}, "notes": ["By symmetry, the optical modes are 3A1g + 8Eg, seen in Raman spectra alone; 5A2u + 9Eu, seen in infrared spectra alone; and 4A1u + 5A2g, seen in neither.", "Only a few kinds of bond are examined in naming a mode's motion, so it may also stretch others.", "The magnetic order has less symmetry than the atoms, and the modes are averaged over its domains, so any splitting that it causes is left out.", "The lines are at their harmonic, transverse frequencies. Stability away from Γ wasn't calculated. Intensities are areas, averaged over directions and for a mole of the formula as it's written. A relative one has the largest as 100, and is null where symmetry forbids the line. Brackets give the direction of the field that is absorbed. Only the main shares of the kinetic energy are given.", "The values leave out spin–orbit coupling.", "The remaining notes are on the crystal's structure and ground state.", "In our tests on oxides, the gap in r²SCAN with a U missed measured ones by 0.5 eV on average, and was about as often too wide as too narrow.", "With spin–orbit coupling a gap in r²SCAN+U is usually too narrow, so it needn't be nearer the real one than the gap without.", "r²SCAN+U can choose the wrong magnetic order, or give one to a crystal that really has none."], "caution": "Some of these results are doubtful; see the notes after them.", "structure": {"cell": {"a": 5.179, "c": 9.972}, "sites": [["Bi", "2b", 0, 0, 0], ["Cr", "2c", "1/3", "2/3", 0.25], ["Te", "2d", "2/3", "1/3", 0.25], ["O", "12i", 0.008, 0.3732, 0.6426]], "relaxed_in": "r²SCAN+U (U = 1 eV on Cr)", "starting_structure": "a calculated one from the Materials Project"}, "values": {"infrared_active_lines": 14, "strongest_line_cm-1": 441, "its_intensity_km_per_mol": 2617, "total_intensity_km_per_mol": 8477, "highest_polar_longitudinal_frequency_cm-1": 715, "lines": [{"frequency_cm-1": 77, "symmetry": "Eu (⊥ c)", "relative_intensity": 0, "raman_active": false, "kinetic_energy": "Bi 99%"}, {"frequency_cm-1": 101, "symmetry": "Eg", "relative_intensity": null, "raman_active": true, "kinetic_energy": "Te 48%, O 33%, Cr 19%"}, {"frequency_cm-1": 106, "symmetry": "Eu (⊥ c)", "relative_intensity": 18, "raman_active": false, "kinetic_energy": "Bi 57%, Te 18%, O 17%"}, {"frequency_cm-1": 108, "symmetry": "A2u (∥ c)", "relative_intensity": 16, "raman_active": false, "kinetic_energy": "Bi 54%, O 29%"}, {"frequency_cm-1": 132, "symmetry": "A2g", "relative_intensity": null, "raman_active": false, "kinetic_energy": "Te 51%, O 37%"}, {"frequency_cm-1": 148, "symmetry": "A1u", "relative_intensity": null, "raman_active": false, "kinetic_energy": "Bi 99%"}, {"frequency_cm-1": 202, "symmetry": "A2u (∥ c)", "relative_intensity": 10, "raman_active": false, "kinetic_energy": "O 58%, Cr 31%"}, {"frequency_cm-1": 207, "symmetry": "Eu (⊥ c)", "relative_intensity": 0, "raman_active": false, "kinetic_energy": "O 97%"}, {"frequency_cm-1": 212, "symmetry": "A2g", "relative_intensity": null, "raman_active": false, "kinetic_energy": "Cr 63%, Te 26%"}, {"frequency_cm-1": 224, "symmetry": "A2u (∥ c)", "relative_intensity": 3, "raman_active": false, "kinetic_energy": "O 45%, Te 34%, Cr 19%"}, {"frequency_cm-1": 239, "symmetry": "Eg", "relative_intensity": null, "raman_active": true, "kinetic_energy": "O 96%"}, {"frequency_cm-1": 302, "symmetry": "A2g", "relative_intensity": null, "raman_active": false, "kinetic_energy": "O 85%"}, {"frequency_cm-1": 307, "symmetry": "A1u", "relative_intensity": null, "raman_active": false, "kinetic_energy": "O 100%"}, {"frequency_cm-1": 317, "symmetry": "Eu (⊥ c)", "relative_intensity": 14, "raman_active": false, "kinetic_energy": "O 87%"}, {"frequency_cm-1": 333, "symmetry": "Eg", "relative_intensity": null, "raman_active": true, "kinetic_energy": "O 81%, Te 19%"}, {"frequency_cm-1": 347, "symmetry": "A1g", "relative_intensity": null, "raman_active": true, "kinetic_energy": "O 100%"}, {"frequency_cm-1": 364, "symmetry": "Eu (⊥ c)", "relative_intensity": 5, "raman_active": false, "kinetic_energy": "Cr 49%, Te 33%, O 17%"}, {"frequency_cm-1": 374, "symmetry": "Eg", "relative_intensity": null, "raman_active": true, "kinetic_energy": "Cr 62%, Te 21%, O 17%"}, {"frequency_cm-1": 441, "symmetry": "Eu (⊥ c)", "relative_intensity": 100, "raman_active": false, "kinetic_energy": "O 77%, Cr 22%", "motion": "stretches Cr–O"}, {"frequency_cm-1": 478, "symmetry": "Eg", "relative_intensity": null, "raman_active": true, "kinetic_energy": "O 88%", "motion": "stretches Cr–O"}, {"frequency_cm-1": 491, "symmetry": "Eu (⊥ c)", "relative_intensity": 40, "raman_active": false, "kinetic_energy": "O 92%", "motion": "stretches Cr–O"}, {"frequency_cm-1": 506, "symmetry": "Eg", "relative_intensity": null, "raman_active": true, "kinetic_energy": "O 93%", "motion": "stretches Cr–O"}, {"frequency_cm-1": 507, "symmetry": "A2u (∥ c)", "relative_intensity": 55, "raman_active": false, "kinetic_energy": "O 58%, Cr 32%", "motion": "stretches Cr–O"}, {"frequency_cm-1": 534, "symmetry": "Eu (⊥ c)", "relative_intensity": 16, "raman_active": false, "kinetic_energy": "O 99%", "motion": "stretches Te–O"}, {"frequency_cm-1": 548, "symmetry": "A2g", "relative_intensity": null, "raman_active": false, "kinetic_energy": "O 88%", "motion": "stretches Cr–O"}, {"frequency_cm-1": 580, "symmetry": "A2u (∥ c)", "relative_intensity": 22, "raman_active": false, "kinetic_energy": "O 91%", "motion": "stretches Te–O"}, {"frequency_cm-1": 584, "symmetry": "A1g", "relative_intensity": null, "raman_active": true, "kinetic_energy": "O 100%", "motion": "stretches Cr–O"}, {"frequency_cm-1": 588, "symmetry": "A1u", "relative_intensity": null, "raman_active": false, "kinetic_energy": "O 100%", "motion": "stretches Cr–O"}, {"frequency_cm-1": 591, "symmetry": "Eg", "relative_intensity": null, "raman_active": true, "kinetic_energy": "O 97%", "motion": "stretches Te–O"}, {"frequency_cm-1": 623, "symmetry": "Eu (⊥ c)", "relative_intensity": 26, "raman_active": false, "kinetic_energy": "O 94%", "motion": "stretches Te–O"}, {"frequency_cm-1": 667, "symmetry": "Eg", "relative_intensity": null, "raman_active": true, "kinetic_energy": "O 94%", "motion": "stretches Te–O"}, {"frequency_cm-1": 680, "symmetry": "A1u", "relative_intensity": null, "raman_active": false, "kinetic_energy": "O 99%", "motion": "stretches Te–O"}, {"frequency_cm-1": 689, "symmetry": "A1g", "relative_intensity": null, "raman_active": true, "kinetic_energy": "O 100%", "motion": "stretches Te–O"}, {"frequency_cm-1": 712, "symmetry": "A2g", "relative_intensity": null, "raman_active": false, "kinetic_energy": "O 79%", "motion": "stretches Te–O"}]}, "ground_state": {"method": "r²SCAN+U", "program": "dft", "energy_above_hull_meV_per_atom": 0, "magnetic_order": "antiferromagnetic"}, "notes_on_the_results": {"notes": ["Those differ slightly, which adds to the error of any difference between the runs, and can by itself fail a check.", "The field's k-mesh was a little too coarse. So HSE06's response is corrected by half of the change that PBEsol+U shows from that mesh to a converged one, since HSE06's electronic permittivity changed by about that share in our tests. Uncorrected, the mean electronic permittivity is 4.67. In our tests HSE06's electronic permittivity was 5% below the measured one in MnO, and 7 to 25% below PBEsol+U's in four oxides.", "The Born charges, as means over directions and each element's atoms, are 5.22 for Bi, 3.06 for Cr, 5.44 for Te and −2.29 for O. A line's dipole needn't follow from the mean Born charges, since their principal values run from −3.53 to −1.04 for O.", "The remaining notes are on the crystal's structure and ground state.", "The ground state's band edges weren't searched for again with spin–orbit coupling, so its gap with that may be too wide."]}, "run_times": {"this_property": ["r²SCAN+U finite-difference Γ-point phonons with their ground state (36 atoms, 45 k-points, spin-polarised): 15 min on 16 vCPUs (AMD EPYC).", "r²SCAN+U single point with Berry-phase polarisation, 28 runs (36 atoms, 72 k-points, spin-polarised): 25 s to 1.7 min each on 16 vCPUs, summing to 36 min.", "HSE06 single point (36 atoms, 12 k-points, spin-polarised): 64 s on 16 vCPUs (AMD EPYC).", "HSE06 DFPT permittivity and Born charges with their ground state (36 atoms, 12 k-points, spin-polarised): 65 min on 32 vCPUs (AMD EPYC).", "PBEsol+U single point (36 atoms, 24 k-points, spin-polarised): 26 s on 4 vCPUs (AMD EPYC).", "PBEsol+U single point (36 atoms, 90 k-points, spin-polarised): 21 s on 16 vCPUs (AMD EPYC).", "PBEsol+U single point with band energies, 3 runs (36 atoms, 90 k-points, spin-polarised): from 30 s (bands at 31 k-points) to 61 s (bands at 75 k-points) on 16 vCPUs (AMD EPYC), summing to 2.3 min.", "PBEsol+U DFPT permittivity and Born charges with their ground state (36 atoms, 12 k-points, spin-polarised): 3.9 min on 16 vCPUs (AMD EPYC).", "PBEsol+U DFPT permittivity and Born charges with their ground state (36 atoms, 45 k-points, further k-points of its own for the field's response, spin-polarised): 2.5 min on 16 vCPUs (AMD EPYC).", "Together these used 51 vCPU-hours."]}}